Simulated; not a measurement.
{"formula": "CaH2", "space_group": "Pnma", "property": "point defect", "of": {"defect": "interstitial H"}, "method": {"name": "HSE06 supercell at one k-point, with the atoms held where r²SCAN left them after a search in PBEsol, and corrected for its size", "program": "VASP 6.6.1, with our DFT code for the band gap and the permittivities, and pydefect 0.10.1 for the correction", "known_error": "Hydrogen's levels were 0.09 eV from measured ones on average in eight semiconductors, though in wide gaps it came out deep where a shallow state is also seen."}, "notes": ["Charges from +1 to −1 were calculated, in a supercell of 72 atoms whose images lie 9.6 Å apart. There, at one mean-value k-point, away from Γ, VASP relaxed 14 defect structures with PBEsol, and then, with r²SCAN, the best at each charge that the defect held. A relaxation stops, often at its first step in the second functional, once it is predicted to gain under 4 meV more in the first or 8 meV in the second, and that gain is counted. One that runs out of steps may have up to 50 meV left. The size correction (after Kumagai and Oba) uses a static permittivity of 10.5 to 11.1 by axis.", "Only its likeliest places were calculated, so a lower one may have been missed. Only the nearest neighbours are listed, so longer bonds may be left out.", "The remaining notes are on the crystal's structure and ground state.", "The gap in r²SCAN is typically 20 to 30% too narrow, by our tests."], "caution": "Some of these results are doubtful; see the notes after them.", "structure": {"cell": {"a": 5.888, "b": 3.555, "c": 6.759}, "sites": [["Ca", "4c", 0.2392, 0.25, 0.1111], ["H", "4c", 0.3557, 0.25, 0.4278], ["H", "4c", 0.4737, 0.25, 0.8238]], "relaxed_in": "r²SCAN", "starting_structure": "a measured one from the Crystallography Open Database"}, "values": {"host_band_gap_eV": 4.05, "stable_charges": [1, -1], "transition_levels": [{"charges": "+1/-1", "above_valence_band_eV": 2.44, "below_conduction_band_eV": 1.61}]}, "ground_state": {"method": "r²SCAN", "program": "our DFT code", "energy_above_hull_meV_per_atom": 0, "magnetic_order": "none"}, "notes_on_the_results": {"notes": ["VASP then ran HSE06 on three of the defect's structures and on the perfect cell, with the atoms held. Those are the states that were stable in r²SCAN or might become so, and the hybrid hasn't tested any other charge. The valence-band top is the perfect cell's highest level, moved by r²SCAN's step from its k-point to the true top, and the gap of 4.1 eV is HSE06's by our DFT code.", "As the Fermi level rises through the gap, the defect's charge goes from +1 to −1. (+1/−1) lies 2.44 eV above the valence-band top and 1.61 eV below the conduction-band bottom. It takes more than one electron at once (negative U), and there the charge 0 lies 0.65 eV higher.", "Counting from the valence-band top, the study from r²SCAN's energies, in the same gap, has (+1/−1) at 2.37 eV.", "At a charge of −1, it has 4 H at 1.92 to 2.26 Å and 4 Ca at 2.08 to 2.23 Å. At a charge of +1, it has 1 H at 0.81 Å.", "HSE06 often makes so wide a gap too narrow, by a few tenths of an eV or, in the widest, by over 2 eV, so levels may lie further from one edge or both than is given, and one just inside the true gap may be missed.", "The remaining notes are on the crystal's structure and ground state.", "Only estimates put some other structures of this formula higher, so one may still be lower. They rest partly on a stored DFT result in VASP's r²SCAN, shifted by a fit to the scale of our DFT code's r²SCAN, and partly on a structure that a learned potential relaxed, and DFT didn't."]}, "run_times": {"this_property": ["Our DFT code, r²SCAN single point (12 atoms, 60 k-points): 5 s on 4 vCPUs (AMD EPYC).", "Our DFT code, HSE06 single point with band energies (12 atoms, 54 k-points, bands at 5 k-points): 27 s on 16 vCPUs (AMD EPYC).", "Our DFT code, r²SCAN single point with band energies (12 atoms, 160 k-points, bands at 4 k-points): 8 s on 4 vCPUs (AMD EPYC).", "Our DFT code, r²SCAN DFPT Γ-point phonons, permittivity and Born charges with their ground state (12 atoms, 60 k-points, further k-points of its own for the field's response): 12 s on 16 vCPUs (AMD EPYC).", "pydefect, finite-size charge corrections, 16 runs: 2 to 4 s each on 4 vCPUs (AMD EPYC), summing to 43 s.", "Its runs, timed or not, include those on the perfect crystal, and the semilocal search for the defect's structures."]}}